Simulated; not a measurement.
{"formula": "PbTmInBr6", "space_group": "P-31c", "property": "refractive index and optical absorption", "method": {"name": "r²SCAN+rVV10 by independent particles, moved to HSE06's gap, without excitons, local fields, phonons or spin–orbit coupling", "program": "our DFT code", "known_error": "We have no test with 4f electrons held in the core, and in our tests on 54 other crystals with direct gaps over 1.2 eV, it missed the refractive index measured below the gap by 3% on average."}, "notes": ["If p, d or f levels of Pb form a band edge, spin–orbit coupling mixes them, which can shrink the spread between polarisations. The 4f electrons of Tm are held in the core, so every transition from or to them is missing, and the real crystal can absorb light below these onsets.", "The onsets share the error of HSE06's gap. In our tests on ten halides of Tl or Pb, HSE06 without spin–orbit coupling missed the measured gap by 0.3 eV on average, either way.", "In our tests on five halides of Tl or Pb, HSE06's gap with the coupling was 0.4 to 1.0 eV narrower than the measured one.", "The remaining notes are on the crystal's structure and ground state.", "Tm is calculated as trivalent, with its 4f electrons held in the core, so their moment and levels are left out. Its PAW file is pslibrary's, regenerated with an added f projector that was set by agreement with VASP.", "Tm's empty 4f level may really lie below the conduction band, and narrow the gap.", "The gap in r²SCAN+rVV10 is usually too narrow, unless a real 4f level lies inside it.", "With spin–orbit coupling a gap in r²SCAN+rVV10 is usually too narrow, so it needn't be nearer the real one than the gap without.", "The ground state's values with spin–orbit coupling are our DFT code's without it, plus the changes that VASP finds in r²SCAN, since our DFT code can't add it with our PAW files that hold 4f electrons in the core."], "caution": "Some of these results are doubtful; see the notes after them.", "values": {"refractive_index_at_long_wavelengths": 2.04, "electronic_permittivity": 4.18, "refractive_index_at_589_nm": 2.14, "refractive_index_at_589_nm_by_polarisation": {"across c": 2.16, "along c": 2.1}, "birefringence_at_long_wavelengths": 0.049, "birefringence_at_589_nm": 0.055, "abbe_number": 15, "onset_of_direct_absorption_at_1_per_μm_eV": 3.83, "onset_above_band_gap_eV": 0.05, "onset_of_direct_absorption_at_10_per_μm_eV": 4.06, "direct_absorption_at_589_nm_per_μm": 0, "efficiency_of_an_ideal_solar_cell_0.5_μm_thick_by_direct_absorption_percent": 0.2}, "structure": {"cell": {"a": 7.503, "c": 13.318}, "sites": [["Pb", "2c", "1/3", "2/3", 0.25], ["Tm", "2d", "2/3", "1/3", 0.25], ["In", "2b", 0, 0, 0], ["Br", "12i", 0.0266, 0.3789, 0.6287]], "relaxed_in": "r²SCAN+rVV10", "starting_structure": "a calculated one from the Alexandria database"}, "ground_state": {"method": "r²SCAN+rVV10", "program": "our DFT code", "energy_above_hull_meV_per_atom": 35, "magnetic_order_without_4f_moments": "none"}, "notes_on_the_results": {"notes": ["Every transition is moved up by 0.46 eV, which makes the least direct gap 3.78 eV, as in HSE06. That is also its band gap.", "The transition across r²SCAN+rVV10's least direct gap, at Γ, is allowed: its Kane energy 2|p|²/m is 1.26 eV, as a mean over polarisations (0.00 across c and 3.8 along c).", "Some polarisation reaches 1 per μm at 3.79 eV, and at 3.99 eV all of them do, a spread of 0.21 eV. By axis, it is first reached at 3.99 eV across c and 3.79 eV along c.", "Up to 11 eV, the mean ε₂, smoothed by 0.1 eV, has peaks of 4.5 at 4.4 eV, 6.0 at 5.4 eV, 7.9 at 6.0 eV and 3.3 at 9.9 eV.", "Spin–orbit coupling, which is left out, narrows the least direct gap by an estimated 0.61 eV, and may move the onsets by as much. A solar cell's efficiency could be far from this one.", "The remaining notes are on the crystal's structure and ground state.", "The ground state's band edges weren't searched for again with spin–orbit coupling, so its gap with that may be too wide."]}, "run_times": {"this_property": ["Our DFT code, HSE06 single point with band energies (18 atoms, 12 k-points, bands at 5 k-points): 6.3 min on 16 vCPUs (Intel Xeon).", "Our DFT code, r²SCAN+rVV10 single point with independent-particle optics (18 atoms, 48 k-points, 200 bands, k·p interpolation between the k-points): 3.5 min on 4 vCPUs (Intel Xeon).", "Our DFT code, r²SCAN+rVV10 single point with independent-particle optics (18 atoms, 48 k-points, 1 k-point for the optics, 54 empty bands): 67 s on 4 vCPUs (Intel Xeon).", "Together these used 2.0 vCPU-hours."]}}